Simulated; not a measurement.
{"formula": "CsSbPoO6", "space_group": "Imma", "property": "relaxed structure and formation energy", "method": {"name": "r²SCAN", "program": "our DFT code", "known_error": "On oxides and halides in our tests, it missed measured formation enthalpies by 0.07 eV per atom and volumes by 1% on average."}, "notes": ["A learned potential took the relaxation's first steps, and DFT finished it. No distortion of lower symmetry was looked for, except any that an order of spins or orbitals brings, so the crystal may be unstable against one.", "The values with spin–orbit coupling rest on a further run, with no atom moved. All the others leave it out. In our tests on six compounds, our DFT code and VASP differed by 0.01 eV per atom on average in the coupling's effect on the formation energy.", "The hull is built from a list of measured and predicted phases of these elements, in the same method. Most of those were relaxed by a learned potential and then loosely by DFT, which in a few left the potential's cell as it was.", "Without spin–orbit coupling, which lowers free atoms of Tl, Pb, Bi and Po, the cohesive energy is too high.", "The density takes Po's mass number as 209.", "A label such as O1 counts that element's sites, in the structure's order.", "Rough estimates, from structures that learned potentials relaxed, put some other structures of this formula higher, and DFT didn't calculate them.", "Nearly all the compounds of Po from which the hull is built are copies of like elements' compounds, so a missing competing phase is likelier than usual.", "Polonium has no stable isotope, so this crystal is radioactive.", "Without spin–orbit coupling, the gap in r²SCAN of a compound of Pb, Bi or Po can be far wider than the real one, as it is in PbTe and Bi₂Te₃."], "caution": "Some of these results are doubtful; see the notes after them.", "structure": {"cell": {"a": 7.326, "b": 7.551, "c": 10.5}, "sites": [["Cs", "4e", 0, 0.25, 0.6143], ["Sb", "4c", 0.25, 0.25, 0.25], ["Po", "4a", 0, 0, 0], ["O", "4e", 0, 0.25, 0.3131], ["O", "4e", 0, 0.25, 0.9194], ["O", "16j", 0.2051, 0.0583, 0.1235]], "relaxed_in": "r²SCAN", "before_relaxation": {"source": "a guess, made by putting other elements into another crystal's structure, with its cell estimated from like compounds, by learned potentials and a fit to DFT's volumes", "space_group": "Imma", "cell": {"a": 7.356, "b": 7.537, "c": 10.541}, "sites": [["Cs", "4e", 0, 0.25, 0.6152], ["Sb", "4c", 0.25, 0.25, 0.25], ["Po", "4a", 0, 0, 0], ["O", "4e", 0, 0.25, 0.3125], ["O", "4e", 0, 0.25, 0.918], ["O", "16j", 0.2063, 0.0585, 0.1234]]}}, "values": {"formation_energy_eV_per_atom": -1.296, "energy_above_hull_meV_per_atom": 26, "cohesive_energy_eV_per_atom": 3.79, "band_gap_eV": 0.33, "gap_is_direct": false, "least_direct_gap_eV": 0.5, "density_g_per_cm3": 6.4, "volume_Å3_per_atom": 16.13, "magnetic_order": "none", "formation_energy_with_spin_orbit_eV_per_atom": -1.209, "band_gap_with_spin_orbit_eV": 0.36, "least_direct_gap_with_spin_orbit_eV": 0.53, "dimensions_of_bonding": 3, "is_polar": false, "nearest_neighbours_Å": {"Sb–O": 1.95, "Po–O": 2.03, "Cs–O": 3.16}, "neighbours": {"Cs": "12 O (6 at 3.16 to 3.20 and 6 at 3.61 to 3.68 Å) [6 more O at 3.85 to 3.91 Å]", "Sb": "6 O (2 at 1.95 and 4 at 1.99 Å) [SbO₆ octahedron, angles 86 to 94°]", "Po": "6 O (4 at 2.03 and 2 at 2.07 Å) [PoO₆ octahedron, angles 85 to 95°]", "O1": "2 Sb at 1.95 Å (140° apart) and 1 Cs at 3.16 Å", "O2": "2 Po at 2.07 Å (132° apart) and 3 Cs (1 at 3.20 and 2 at 3.68 Å)", "O3": "1 Sb at 1.99 Å, 1 Po at 2.03 Å (Sb–O–Po 135°) and 2 Cs at 3.18 and 3.61 Å"}, "shortest_distances_of_other_pairs_Å": {"Sb–Sb": 3.66, "Sb–Po": 3.72, "Po–Po": 3.78}, "lowest_mixture_of_other_formulas": [{"formula": "Cs2Sb4O11", "space_group": "C2/m", "share_of_atoms": 0.472, "formation_energy_eV_per_atom": -1.69}, {"formula": "PoO2", "space_group": "Pbca", "share_of_atoms": 0.333, "formation_energy_eV_per_atom": -1.09, "structure_is_by_analogy": true}, {"formula": "CsO2", "space_group": "C2/c", "share_of_atoms": 0.153, "formation_energy_eV_per_atom": -0.957, "structure_is_from": "our own calculations"}, {"formula": "Cs(O2)4", "space_group": "Immm", "share_of_atoms": 0.042, "formation_energy_eV_per_atom": -0.352, "structure_is_by_analogy": true}], "energy_above_that_mixture_meV_per_atom": 26}, "notes_on_the_results": {"notes": ["With a gap as narrow as this crystal's, r²SCAN can put the wrong valley lowest, as it does in Ge.", "Through its 6 O, Sb shares corners with 2 Sb (Sb–O–Sb 140°) and 4 Po. Through its 6 O, Po shares corners with 4 Sb and 2 Po (Po–O–Po 132°). That count leaves out Cs.", "The formation energy is relative to bcc Cs, rhombohedral Sb, simple cubic Po and O₂ molecules.", "The PoO₂ in the mixture lies 73 meV per atom below a measured form, which is in space group Fm-3m (COD 1534201).", "The relaxed crystal is itself among the listed phases, one built by analogy with a form of CsSbTeO₆.", "No moments survive from a start with parallel spins.", "The band gap is indirect, from a point near k = (0.66, 0.01, 0) to Γ. The least direct gap lies at Γ. Here k is in the reciprocal axes of the conventional cell.", "Spin–orbit coupling changes the gap by at most a third, and on average narrows the direct gaps by under a third of the least one, so the bands are taken not to be inverted by it."]}, "run_times": {"relaxation_and_ground_state": ["The learned potential PET-MAD, first guess at the structure, which DFT may not use (18 atoms): 10 s on 4 vCPUs (AMD EPYC).", "Our DFT code, r²SCAN single point, 5 runs (18 atoms): from 15 s (48 k-points, light settings) to 50 s (3×3×3 k-mesh, spin-polarised) on 4 vCPUs (Intel Xeon), summing to 2.6 min.", "Our DFT code, r²SCAN relaxation (18 atoms, 72 k-points, 7 steps): 40 s on 16 vCPUs (Intel Xeon).", "Our DFT code, r²SCAN single point with band energies (18 atoms, 72 k-points, bands at 92 k-points): 22 s on 16 vCPUs (Intel Xeon).", "Our DFT code, r²SCAN single point with band energies, 2 runs (18 atoms, 72 k-points): 26 s (bands at 10 k-points) and 30 s (bands at 14 k-points) on 4 vCPUs (Intel Xeon).", "Our DFT code, r²SCAN+SOC single point with band energies, 2 runs (18 atoms, 48 k-points): 2.0 min (bands at 12 k-points) and 9.7 min (with a search for the band edges over many further k-points) on 16 vCPUs (Intel Xeon).", "Together these used 3.6 vCPU-hours."]}}